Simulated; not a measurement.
{"what": "The passage of one Ga atom through monolayer 1T-ZrS₂ with one S vacancy in the upper face.", "series": ["Metals through monolayer 1T-ZrS₂ with one S vacancy in the upper face (the metal changes)", "Ga through openings in monolayer 1T-ZrS₂ (the opening changes)", "Ga through sheets with one chalcogen vacancy in the upper face (the sheet changes)"], "method": "Plane-wave PAW DFT in our DFT code, with a smooth cutoff about 360 eV, Gaussian smearing of 0.01 eV, a dipole correction and a search for lower electronic states at each minimum and top. Structures, and every value that names no other method, are from r²SCAN+rVV10 on Γ alone, at its own lattice constant. The values of HSE06+rVV10, rev-vdW-DF2, RPBE are single points at those structures, and not their own minima or saddles. HSE06's rVV10 has our DFT code's own fitted damping. RPBE has no dispersion. Each value under energies includes the change that r²SCAN+rVV10 gave on a Γ-centred 3×3 k-mesh. The periodic cell is neutral, with one guest, and the sheet free-standing, with no substrate, metal film or field. Energies are static, with no zero-point or thermal terms, and with collinear spin and no spin–orbit coupling.", "search": "The learned potential PET-MAD-S 1.6 proposed the structures: it dropped the atom on up to ten spots of each face (or of one, where they're alike) and put it at 16 random places in the sheet, all within 2.7 Å of the defect's middle, and relaxed 13 ways through, of which 1 had its minima relaxed in DFT. The minima and tops given here were then relaxed in r²SCAN+rVV10, with every atom free and the cell fixed, the tops by a climbing elastic band. The atom was also dropped into the widest channel in r²SCAN+rVV10 itself. The path is the lowest over all those hops, which may be joined through copies by symmetry. Hops that looked far lower than the highest weren't climbed. No path was tried on which the atom stays behind in place of one of the sheet's, so a lower route may exist. The landings and the path were chosen on the coarser k-mesh. In choosing the deepest minimum, one more within 0.15 eV of the lowest was also compared on the finer one.", "lab_check": "The barriers are unchecked, as we found no measured one for a metal's passage through a known opening. Against related measurements, mostly on supported sheets or bulk crystals, r²SCAN+rVV10 missed two of our marks. Taking a top under the free atom's energy plus 0.3 eV as passable, it gave 4 of 5 reported outcomes (3 of them inferred with DFT's help), but not the only one that was blocked, Au at bilayer silica. For K on graphene it gave a binding 46% (0.46 eV) stronger, and a height just over 7% lower, than those on graphite, against marks of 25% and 7%. It met our marks on 6 bond lengths in graphene's holes (1.2% off on average; 4 are EXAFS fits of N-doped carbon powders) and on adatoms' sites and magnetism (5 of 6 right, but not Co's site).", "known_errors": "The search can miss a lower path or minimum. A second one, with other random starts and twice the effort, moved 5 of 58 random cases' barriers by over 0.1 eV: one down by 0.4 eV (53%), and four up by 8 to 14%. Another learned potential led DFT to a barrier over 0.1 eV lower in 2 of 27 (by 4 to 5%), and to such a deeper minimum in 1 of 28 (by 7% of its binding). Cells about twice as large moved 10 barriers by 0.05 eV on average (1.5% of their mean, but 45% of the smallest), and their binding energies by up to 7%, though the cases that depend most on the k-mesh weren't among them. In 4 cases VASP, on the same structures, differed by up to 0.02 eV in the barrier (at most 8%) and up to 0.13 eV in the binding energy (29% of that one).", "definitions": "A minimum counts if the guest has pulled none of the sheet's atoms from its place and lies within 3.5 Å of the defect's axis, or else only where no other was found. A landing is the lowest such one that an atom dropped from that side relaxed into, which can lie within the sheet, or at which the proposed paths stopped at over 1.9 Å from the middle on that side, if the way from there has the same top. A barrier is the path's top over that landing, so it leaves out the energy to get away again afterwards. The binding energy is the free atom's and the empty sheet's, less that of the deepest minimum that counts, which needn't lie on the path. A height is over the sheet's middle plane, as that lies about the atom. The solid metal is α-Ga.", "empty_sheet": {"cell": "Zr16S31", "unstrained_lattice_constant_A": 3.678, "faces_are_alike": false, "widest_straight_channel_radius_to_the_nuclei_A": 2.06, "cell_moment_muB": {"r²SCAN+rVV10": 0.0, "HSE06+rVV10": 0.0, "rev-vdW-DF2": 0.0, "RPBE": 0.0}, "highest_filled_and_lowest_empty_level_from_the_upper_vacuum_eV": {"r²SCAN+rVV10": [-5.3, -5.15], "HSE06+rVV10": [-5.33, -5.0]}, "about": "This is the lowest form that was found from starts near the plain cut. One whose atoms have hopped to other sites could be lower.", "largest_move_as_the_opening_relaxed_A": 0.44}, "free_atom_moment_muB": {"r²SCAN+rVV10": 1.0, "HSE06+rVV10": 1.0, "rev-vdW-DF2": 1.0, "RPBE": 1.0}, "energies": {"barrier_from_above_eV": {"r²SCAN+rVV10": 2.2, "HSE06+rVV10": 2.22, "rev-vdW-DF2": 2.33, "RPBE": 2.28}, "barrier_from_below_eV": {"r²SCAN+rVV10": 2.09, "HSE06+rVV10": 2.08, "rev-vdW-DF2": 2.37, "RPBE": 2.4}, "binding_energy_eV": {"r²SCAN+rVV10": 2.41, "HSE06+rVV10": 2.41, "rev-vdW-DF2": 2.33, "RPBE": 1.79}, "top_over_the_free_atom_eV": {"r²SCAN+rVV10": -0.21, "HSE06+rVV10": -0.19, "rev-vdW-DF2": 0.0, "RPBE": 0.48}, "deepest_minimum_over_the_solid_metal_eV": {"r²SCAN+rVV10": 0.62}, "top_over_the_solid_metal_eV": {"r²SCAN+rVV10": 2.82}, "deepest_minimum_over_an_adatom_on_the_perfect_sheet_eV": {"r²SCAN+rVV10": 0.07, "HSE06+rVV10": 0.01, "rev-vdW-DF2": 0.19, "RPBE": 0.28}, "top_over_an_adatom_on_the_perfect_sheet_eV": {"r²SCAN+rVV10": 2.26, "HSE06+rVV10": 2.24, "rev-vdW-DF2": 2.52, "RPBE": 2.55}}, "agreement": {"barrier_from_above": "The 4 functionals span 0.13 eV (6% of r²SCAN+rVV10's value), and agree on the sign.", "binding_energy": "The 4 functionals span 0.62 eV (26% of r²SCAN+rVV10's value), and agree on the sign.", "top_over_the_free_atom": "The 4 functionals span 0.69 eV (329% of r²SCAN+rVV10's value), and differ in sign."}, "rates": {"about": "log₁₀ of the passages a second of an atom at the upper landing, by Arrhenius's law with an assumed, and not calculated, attempt frequency of 10¹³ per second. It leaves out getting away on the far side, and the atom's leaving by easier ways.", "at_100_C": {"r²SCAN+rVV10": -16.7, "HSE06+rVV10": -17.0, "rev-vdW-DF2": -18.5, "RPBE": -17.8, "spread_in_decades": 1.8}, "at_400_C": {"r²SCAN+rVV10": -3.5, "HSE06+rVV10": -3.6, "rev-vdW-DF2": -4.4, "RPBE": -4.1, "spread_in_decades": 1.0}}, "landing_from_above": {"height_A": 2.54, "nearest_neighbours_A": {"S": [2.6, 2.6], "Zr": [3.37, 3.37]}, "guest_hirshfeld_moment_muB": 0.07, "guest_bader_charge_e": 0.31, "largest_move_of_a_sheet_atom_A": 0.24, "cell_moment_muB": {"r²SCAN+rVV10": 1.0, "HSE06+rVV10": 1.0, "rev-vdW-DF2": 1.0, "RPBE": 1.0}, "about_the_moments": "On the finer k-mesh r²SCAN+rVV10 gives the cell 0.77 μB, so these moments, and the splitting of any levels, come partly from the coarser one.", "highest_filled_and_lowest_empty_level_from_the_upper_vacuum_eV": {"r²SCAN+rVV10": [-5.18, -5.09], "HSE06+rVV10": [-5.22, -4.96]}}, "landing_from_below": {"height_A": -3.12, "nearest_neighbours_A": {"S": [2.67, 2.68, 2.7]}, "guest_hirshfeld_moment_muB": 0.0, "guest_bader_charge_e": 0.67, "largest_move_of_a_sheet_atom_A": 0.13, "cell_moment_muB": {"r²SCAN+rVV10": 1.0, "HSE06+rVV10": 1.0, "rev-vdW-DF2": 1.0, "RPBE": 1.0}, "about_the_moments": "On the finer k-mesh r²SCAN+rVV10 gives the cell 1.22 μB, so these moments, and the splitting of any levels, come partly from the coarser one.", "highest_filled_and_lowest_empty_level_from_the_upper_vacuum_eV": {"r²SCAN+rVV10": [-5.28, -5.19], "HSE06+rVV10": [-5.32, -5.04]}}, "top_of_the_path": {"height_A": -1.68, "nearest_neighbours_A": {"S": [2.27, 2.37, 2.37], "Zr": [2.62, 2.97, 2.97]}, "guest_hirshfeld_moment_muB": 0.0, "guest_bader_charge_e": 0.32, "largest_move_of_a_sheet_atom_A": 0.54, "cell_moment_muB": {"r²SCAN+rVV10": 1.0, "HSE06+rVV10": 1.0, "rev-vdW-DF2": 1.0, "RPBE": 1.0}, "about_the_moments": "On the finer k-mesh r²SCAN+rVV10 gives the cell 0.78 μB, so these moments, and the splitting of any levels, come partly from the coarser one.", "highest_filled_and_lowest_empty_level_from_the_upper_vacuum_eV": {"r²SCAN+rVV10": [-5.37, -5.22], "HSE06+rVV10": [-5.41, -5.07]}, "energy_of_bending_the_sheet_alone_eV": 1.95}, "lower_minimum_away_from_the_opening": {"under_the_deepest_that_counts_eV": 0.1, "height_A": 3.27, "from_the_axis_A": 4.24, "nearest_neighbours_A": {"S": [2.62, 2.69, 2.69]}}, "path": {"about": "From above to below, in r²SCAN+rVV10, without the finer mesh. Energies count from the landing from above, and the images' include the smearing's entropy.", "steps": [{"minimum_eV": 0.0, "height_A": 2.54, "nearest_neighbours_A": {"S": [2.6, 2.6], "Zr": [3.37, 3.37]}}, {"hop": "climbed", "top_eV": 2.09, "images_height_A": [2.54, 1.95, 1.18, 0.33, -0.51, -1.18, -1.68, -2.6, -3.12], "images_eV": [0.0, 0.25, 1.04, 1.63, 1.9, 1.84, 2.09, 1.12, 0.0], "images_cell_moment_muB": [1.0, 3.0, 3.0, 1.0, 1.0, 3.0, 1.0, 1.0, 1.0], "its_dips_relaxed": [{"minimum_eV": 1.84, "height_A": -1.15, "nearest_neighbours_A": {"S": [2.26, 2.26, 2.26], "Zr": [2.7, 2.7, 2.71]}}]}, {"minimum_eV": 0.0, "height_A": -3.12, "nearest_neighbours_A": {"S": [2.67, 2.68, 2.7]}}], "crosses_this_far_from_the_axis_A": 0.0}, "structures": {"about": "Cartesian positions in Å, from r²SCAN+rVV10, of the guest and of 24 of the sheet's atoms about its way.", "cell": [[14.714, 0.0, 0.0], [-7.357, 12.742, 0.0], [0.0, 0.0, 17.0]], "empty": ["Zr -2.12 1.22 -0.30", "S -1.79 -1.03 -1.42", "S -1.84 3.08 1.37", "S -3.85 2.22 -1.59", "Zr 0.00 -2.44 -0.30", "S 1.75 -3.13 1.37", "S 0.00 -4.44 -1.59", "Zr 2.12 1.22 -0.30", "S 3.59 0.05 1.37", "S 1.79 -1.03 -1.42", "Zr 0.00 4.25 0.01", "S 1.84 3.08 1.37", "S 0.00 2.06 -1.42", "S -1.85 5.32 -1.41", "Zr 3.68 -2.12 0.01", "S 3.68 -4.26 -1.41", "Zr 5.59 1.06 0.07", "S 5.53 -1.05 -1.41", "Zr 3.71 4.32 0.07", "S 3.85 2.22 -1.59", "S 1.85 5.32 -1.41", "S -3.59 0.05 1.37", "Zr -3.68 -2.12 0.01", "S -1.75 -3.13 1.37"], "landing_from_above": ["Ga 0.00 1.38 2.32", "Zr -1.98 1.16 -0.39", "S -1.79 -1.08 -1.49", "S -1.75 3.06 1.37", "S -3.83 2.23 -1.54", "Zr 0.00 -2.39 -0.26", "S 1.76 -3.10 1.41", "S 0.00 -4.43 -1.48", "Zr 1.98 1.16 -0.39", "S 3.51 0.06 1.34", "S 1.80 -1.08 -1.49", "Zr 0.00 4.28 -0.14", "S 1.75 3.06 1.37", "S 0.00 2.17 -1.63", "S -1.89 5.34 -1.44", "Zr 3.68 -2.14 0.01", "S 3.64 -4.27 -1.39", "Zr 5.55 1.07 0.09", "S 5.51 -1.03 -1.40", "Zr 3.69 4.27 0.08", "S 3.83 2.23 -1.54", "S 1.89 5.34 -1.44", "S -3.51 0.06 1.34", "Zr -3.68 -2.14 0.00", "S -1.76 -3.10 1.41"], "landing_from_below": ["Ga 0.02 0.02 -3.18", "Zr -2.15 1.22 -0.19", "S -1.75 -1.01 -1.41", "S -1.82 3.12 1.39", "S -3.81 2.21 -1.56", "Zr -0.01 -2.47 -0.20", "S 1.79 -3.14 1.40", "S 0.00 -4.40 -1.57", "Zr 2.14 1.23 -0.17", "S 3.61 0.01 1.42", "S 1.75 -1.00 -1.40", "Zr 0.00 4.31 0.02", "S 1.82 3.12 1.41", "S 0.00 2.01 -1.39", "S -1.85 5.30 -1.44", "Zr 3.73 -2.15 0.02", "S 3.66 -4.24 -1.45", "Zr 5.61 1.06 0.07", "S 5.52 -1.04 -1.43", "Zr 3.72 4.32 0.07", "S 3.81 2.20 -1.55", "S 1.86 5.30 -1.43", "S -3.61 0.01 1.41", "Zr -3.73 -2.15 0.01", "S -1.79 -3.14 1.40"], "top_of_the_path": ["Ga 0.19 0.11 -1.82", "Zr -1.99 1.21 -0.13", "S -1.78 -1.03 -1.72", "S -1.78 3.10 1.47", "S -3.77 2.20 -1.46", "Zr 0.05 -2.33 -0.13", "S 1.80 -3.09 1.47", "S 0.02 -4.36 -1.46", "Zr 1.96 1.13 -0.18", "S 3.59 0.05 1.38", "S 1.98 -1.45 -1.71", "Zr 0.01 4.25 -0.01", "S 1.84 3.08 1.38", "S -0.26 2.43 -1.71", "S -1.91 5.36 -1.36", "Zr 3.68 -2.11 -0.01", "S 3.69 -4.34 -1.36", "Zr 5.54 1.06 0.02", "S 5.54 -1.04 -1.45", "Zr 3.69 4.27 0.02", "S 3.71 2.14 -1.56", "S 1.86 5.32 -1.45", "S -3.57 -0.03 1.36", "Zr -3.75 -2.16 -0.10", "S -1.81 -3.08 1.36"]}, "run_times": ["relaxation with r²SCAN+rVV10 in our DFT code (3 atoms): 7 s on 8 vCPUs (AMD EPYC).", "starting structures, relaxed by the learned potential PET-MAD-S 1.6 (47 atoms): 32 s on 4 vCPUs (AMD EPYC).", "r²SCAN+rVV10 relaxations in our DFT code, with searches for lower electronic states, 25 runs (47 to 48 atoms): 45 to 1,162 s each on 16 vCPUs (AMD EPYC, AMD EPYC 9755, Intel Xeon).", "a search for resting places and paths, by the learned potential PET-MAD-S 1.6 (48 atoms): 322 s on 8 vCPUs (Intel Xeon).", "r²SCAN+rVV10 climbing elastic band in our DFT code, with a search for lower electronic states at its top (48 atoms): 1,298 s on 16 vCPUs (Intel Xeon).", "single points in our DFT code, with searches for lower electronic states, by r²SCAN+rVV10, rev-vdW-DF2, RPBE, 6 runs (1 to 48 atoms): 283 to 794 s each on 16 vCPUs (AMD EPYC, AMD EPYC 9755).", "HSE06+rVV10 single point in our DFT code, started from r²SCAN+rVV10's, with searches for lower electronic states, 3 runs (48 atoms): 21 to 59 s each on one H100.", "single points in our DFT code, with searches for lower electronic states, by r²SCAN+rVV10 (47 atoms): 193 s on 16 vCPUs (AMD EPYC).", "HSE06+rVV10 single point in our DFT code, started from r²SCAN+rVV10's, with searches for lower electronic states, 2 runs (1 to 47 atoms): 25 to 27 s each on one H200.", "r²SCAN+rVV10 relaxation of the solid metal in our DFT code (4 atoms): 23 s on 8 vCPUs (AMD EPYC)."]}